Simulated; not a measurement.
{"formula": "Sc2CuZn3", "space_group": "Pmm2", "property": "electric field gradients and quadrupole couplings", "method": {"name": "r²SCAN", "program": "dft", "known_error": "In our tests on 74 crystals, 83 quadrupole couplings of various elements lay typically 10% from the measured ones, and within 25% four times in five, though small ones can be far off."}, "notes": ["The gradients are for atoms at rest. Vzz is the tensor's principal value of largest size. A coupling is the size of eQVzz/h, for the isotope's tabulated quadrupole moment Q (Stone, IAEA, INDC(NDS)-0833, 2021). A site's number counts its element's sites in the structure's order."], "caution": "Some of these results are doubtful; see the notes after them.", "structure": {"cell": {"a": 3.141, "b": 4.282, "c": 7.427}, "sites": [["Sc", "1a", 0, 0, 0], ["Sc", "1b", 0, 0.5, 0.4777], ["Cu", "1c", 0.5, 0, 0.3216], ["Zn", "1c", 0.5, 0, 0.653], ["Zn", "1d", 0.5, 0.5, 0.1557], ["Zn", "1d", 0.5, 0.5, 0.8205]], "relaxed_in": "r²SCAN", "starting_structure": "a calculated one from the Alexandria database"}, "values": {"sites": {"Sc1": {"Vzz_1e21_V_per_m2": -1.74, "asymmetry": 0.13, "isotope": "45Sc", "quadrupole_coupling_size_MHz": 9.28, "highest_NQR_line_MHz": 1.99}, "Sc2": {"Vzz_1e21_V_per_m2": -1.51, "asymmetry": 0.28, "isotope": "45Sc", "quadrupole_coupling_size_MHz": 8.03, "highest_NQR_line_MHz": 1.71}, "Cu": {"Vzz_1e21_V_per_m2": 6.83, "asymmetry": 0.01, "Vzz_axis": "along a", "isotope": "63Cu", "quadrupole_coupling_size_MHz": 36.3, "highest_NQR_line_MHz": 18.2}, "Zn1": {"Vzz_1e21_V_per_m2": 8.55, "asymmetry": 0.16, "isotope": "67Zn", "quadrupole_coupling_size_MHz": 25.2, "highest_NQR_line_MHz": 7.53}, "Zn2": {"Vzz_1e21_V_per_m2": 8.8, "asymmetry": 0.22, "isotope": "67Zn", "quadrupole_coupling_size_MHz": 26.0, "highest_NQR_line_MHz": 7.71}, "Zn3": {"Vzz_1e21_V_per_m2": 7.85, "asymmetry": 0.02, "isotope": "67Zn", "quadrupole_coupling_size_MHz": 23.2, "highest_NQR_line_MHz": 6.95}}}, "ground_state": {"method": "r²SCAN", "program": "dft", "energy_above_hull_meV_per_atom": 14, "magnetic_order": "none"}, "notes_on_the_results": {"notes": ["By Löwdin's projections, Cu's d orbitals hold 9.72 electrons, and dxy + dx²−y² − (dxz + dyz)/2 − dz² is −0.03, with z along the axis of Vzz. These counts move charge from anions to cations, so they compare only between sites with like neighbours, and to about 0.03 electron. A positive imbalance makes Vzz more positive, but uneven p orbitals, which aren't counted, often outweigh it.", "At Sc1, Sc2, Zn1, Zn2 and Zn3, a coarser mesh of k-points may change the gradient by up to a quarter, or by 0.04 × 10²¹ V/m² where it is small."]}, "run_times": {"this_property": ["r²SCAN single point with electric field gradients (6 atoms, 3,952 k-points): 30 s on 16 vCPUs (AMD EPYC).", "r²SCAN single point with electric field gradients (6 atoms, 1,848 k-points): 60 s on 4 vCPUs (AMD EPYC).", "r²SCAN single point (6 atoms, 880 k-points): 36 s on 4 vCPUs (AMD EPYC).", "Together these used 14 vCPU-minutes."]}}